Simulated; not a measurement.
{"formula": "CuGaGe13Si17", "space_group": "Pm", "property": "Bader charges", "method": {"name": "r²SCAN, with Bader's analysis of the density", "program": "our DFT code", "known_error": "In our tests on over 100 crystals, our DFT code's and VASP's mean charges of an element differed by 0.01 e in the median, and by about 0.3 e at most, in perchlorates, where our DFT code's match a calculation with all the electrons."}, "notes": ["Sites are numbered by element in the order of the structure's list, and are given only where an element's atoms differ by 0.05 e or more.", "A Bader charge is not an oxidation state: in a salt it's usually smaller, and in an alloy it also counts how the atoms share the space.", "Our own script averages the atoms' charges, and gives any maximum of the density on a bond between two like atoms of a non-metal or metalloid to those atoms.", "Electrons between the atoms, as in an electride, count as an atom's unless the density has a maximum there."], "values": {"mean_charges_e": {"Cu": -0.31, "Ga": 0.36, "Ge": -0.21, "Si": 0.16}, "charges_of_unlike_sites_e": {"Ge1": -0.18, "Ge2": -0.1, "Ge3": -0.1, "Ge4": -0.1, "Ge5": -0.27, "Ge6": -0.27, "Ge7": -0.26, "Ge8": -0.27, "Ge9": -0.18, "Ge10": -0.36, "Ge11": -0.32, "Ge12": -0.18, "Ge13": -0.09, "Si1": 0.1, "Si2": 0.08, "Si3": 0.04, "Si4": 0.27, "Si5": 0.1, "Si6": 0.26, "Si7": 0.06, "Si8": 0.08, "Si9": 0.18, "Si10": 0.26, "Si11": 0.26, "Si12": 0.27, "Si13": 0.16, "Si14": 0.02, "Si15": 0.1, "Si16": 0.1, "Si17": 0.29}, "mean_basin_volumes_Å3": {"Cu": 18.4, "Ga": 18.9, "Ge": 22.8, "Si": 20.0}}, "structure": {"cell": {"a": 5.546, "b": 3.906, "c": 31.129, "beta": 90.96}, "sites": [["Cu", "1a", 0.0029, 0, -0.0037], ["Ga", "1a", 0.2263, 0, 0.0641], ["Ge", "1a", -0.0133, 0, 0.2547], ["Ge", "1a", 0.0221, 0, 0.5041], ["Ge", "1a", 0.0457, 0, 0.7566], ["Ge", "1a", 0.2293, 0, 0.1896], ["Ge", "1a", 0.2527, 0, 0.3184], ["Ge", "1a", 0.2769, 0, 0.5692], ["Ge", "1a", 0.3019, 0, 0.8216], ["Ge", "1b", 0.5288, 0.5, 0.6922], ["Ge", "1b", 0.4898, 0.5, 0.1915], ["Ge", "1b", 0.555, 0.5, 0.9447], ["Ge", "1b", 0.4986, 0.5, 0.063], ["Ge", "1b", 0.7598, 0.5, 0.5043], ["Ge", "1b", 0.7841, 0.5, 0.7573], ["Si", "1a", 0.0237, 0, 0.6312], ["Si", "1a", 0.0013, 0, 0.3806], ["Si", "1a", 0.0508, 0, 0.8844], ["Si", "1a", 0.2781, 0, 0.6924], ["Si", "1a", 0.2638, 0, 0.4409], ["Si", "1a", 0.3038, 0, 0.9462], ["Si", "1a", 0.9716, 0, 0.127], ["Si", "1b", 0.5067, 0.5, 0.4407], ["Si", "1b", 0.5044, 0.5, 0.318], ["Si", "1b", 0.5277, 0.5, 0.5687], ["Si", "1b", 0.5526, 0.5, 0.8217], ["Si", "1b", 0.7369, 0.5, 0.2554], ["Si", "1b", 0.7324, 0.5, 0.1284], ["Si", "1b", 0.7575, 0.5, 0.3799], ["Si", "1b", 0.7819, 0.5, 0.6301], ["Si", "1b", 0.8092, 0.5, 0.8824], ["Si", "1b", 0.8005, 0.5, 0.0097]], "relaxed_in": "r²SCAN", "starting_structure": "a calculated one from the Open Quantum Materials Database"}, "ground_state": {"method": "r²SCAN", "program": "our DFT code", "energy_above_hull_meV_per_atom": 73, "magnetic_order": "none"}, "run_times": {"this_property": ["Our DFT code, r²SCAN single point with Bader charges (32 atoms, 140 k-points): 68 s on 16 vCPUs (AMD EPYC)."]}}